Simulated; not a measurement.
{"material": "amorphous Sn₄₄In₃₉Ga₁₇ oxide", "family": "amorphous oxide semiconductors", "design": {"base": "Sn", "second": "In", "second_percent": 39, "third": "Ga", "third_percent": 17, "fourth": null, "fourth_percent": 0}, "nominal_atomic_percent": {"Ga": 6.25, "In": 14.34, "O": 63.24, "Sn": 16.18}, "method": "One cell of this glass, which learned potentials quenched from the melt and DFT then relaxed. One cell's values scatter about the glass's. Springs kept the hot anions from pairing. So fast a quench leaves more disorder than a real glass has, and the composition may really crystallise or unmix. VASP then calculated the cells in r²SCAN+rVV10 at one k-point, without spin. A cell counts as relaxed if no force is over 0.15 eV/Å. A learned potential proposes how the ions follow a strain or a field, and directions in which it slides are pinned. That can leave one cell's modulus a fifth too high. The moduli are Voigt's averages, an upper bound. Neighbours are counted within 1.32 times the cation's usual distance to its three nearest anions, and their means are over the cations. The mean bond length averages each kind of bond's median. The formation energy is from the elements' crystals and molecules, whose runs had their own cutoff and k-meshes, with no correction. The electrons' responses are plain r²SCAN's. The spectrum is of independent electrons on a finer mesh, with the empty bands raised by HSE06's shift. Tauc's line is fitted where α is 30,000 to 200,000 per cm, and no gap is given where it ends well below the cells' lowest transitions. The index is at 633 nm, from ε∞ in a finite field, with that spectrum's dispersion.", "check_against_measurements": {"summary": "Against measurements on dense films and bulk glasses of oxides and oxynitrides, this method's mean error, and its root-mean-square error in a change, were: density 1% low and 5% (45 cases); Young's modulus 18% low and 21% (29 cases); index 1% high and 3% (34 cases); dielectric constant κ 3% low and 37% (76 cases); Tauc gap 13% low and 23% (31 cases, and 1 with no value). Over amorphous materials of all sorts, they were 1% high and 2% for 50 bond lengths, and 1% high and 13% for 53 coordination numbers. No formation energy or thermal conductivity was compared.", "properties": {"density": {"bar": "met", "least_change_taken_as_resolved": "12%"}, "Young's modulus": {"bar": "missed, with an error in a change of 21% (23% among films), against a bar of 11% and 64% for predicting no change", "least_change_taken_as_resolved": "26%"}, "refractive index": {"bar": "missed, with an error in a change of 4.1% among films, against a bar of 3.5% and 19% for predicting no change", "least_change_taken_as_resolved": "7%"}, "dielectric constant κ": {"bar": "missed, with an error in a change of 37% (45% among films), against a bar of 15% and 90% for predicting no change", "least_change_taken_as_resolved": "57%"}, "mean bond length": {"bar": "missed, with an error in a change of 2.7% among films, against a bar of 2% and 22% for predicting no change", "least_change_taken_as_resolved": "4%"}, "mean coordination number": {"bar": "missed, with an error in a change of 13% (15% among films), against a bar of 10% and 69% for predicting no change", "least_change_taken_as_resolved": "17%"}}}, "atoms_in_the_cell": {"Ga": 6, "In": 14, "O": 62, "Sn": 16}, "density_g_per_cm3": 6.544, "youngs_modulus_gpa": 124.005, "mean_coordination": 5.639, "mean_bond_length_angstrom": 2.082, "formation_energy_ev_per_atom": -1.82, "bulk_modulus_gpa": 110.668, "shear_modulus_gpa": 47.213, "failures": [], "structure_from_the_learned_potential": {"cubic_cell_side_angstrom": 10.77, "positions_angstrom": {"Ga": [[6.539, 2.463, 4.875], [8.277, 8.686, 8.241], [0.334, 10.116, 4.263], [9.891, 2.939, 0.211], [3.717, 3.569, 1.989], [8.93, 7.656, 5.042]], "In": [[10.691, 0.278, 9.38], [8.922, 0.678, 2.695], [5.412, 9.106, 5.397], [1.749, 7.266, 5.104], [5.294, 1.052, 7.304], [5.376, 0.737, 1.896], [0.428, 7.93, 9.835], [4.621, 6.481, 0.349], [7.334, 0.475, 10.138], [0.252, 3.385, 3.423], [7.356, 3.544, 1.865], [9.238, 6.664, 1.969], [3.003, 1.236, 4.59], [2.29, 2.618, 9.718]], "O": [[4.046, 10.557, 8.576], [7.764, 10.428, 1.368], [1.818, 3.799, 8.021], [1.583, 1.206, 8.23], [1.172, 1.533, 3.39], [0.247, 7.078, 0.898], [8.534, 4.266, 0.076], [2.372, 10.029, 3.364], [7.798, 2.209, 6.237], [7.155, 7.274, 8.5], [3.116, 5.212, 0.72], [4.1, 2.734, 8.264], [9.402, 0.152, 4.618], [4.926, 5.314, 5.45], [10.005, 3.661, 7.735], [7.245, 4.198, 4.761], [10.184, 3.092, 5.248], [6.488, 0.052, 5.724], [3.883, 2.846, 0.222], [4.939, 7.891, 7.045], [6.517, 1.898, 8.77], [10.591, 5.295, 2.749], [9.974, 0.84, 7.436], [1.707, 9.596, 9.498], [3.813, 8.033, 4.721], [6.016, 5.054, 10.336], [7.367, 4.84, 7.709], [9.198, 1.417, 10.243], [7.443, 10.333, 8.25], [2.103, 4.051, 2.711], [2.212, 2.874, 5.669], [2.366, 5.788, 6.4], [7.834, 7.328, 0.445], [0.963, 1.427, 0.189], [5.715, 9.762, 0.225], [6.814, 7.167, 5.157], [8.35, 8.158, 3.175], [6.394, 2.123, 0.584], [9.669, 9.2, 9.355], [6.983, 1.772, 3.203], [5.429, 9.658, 3.03], [3.881, 10.707, 6.015], [3.948, 1.88, 2.865], [3.4, 0.17, 0.877], [5.424, 7.16, 2.261], [3.228, 8.185, 0.947], [5.329, 4.296, 2.519], [1.239, 0.257, 5.763], [0.011, 8.312, 4.671], [0.582, 3.985, 10.475], [10.688, 10.251, 2.319], [7.667, 5.455, 2.551], [8.65, 8.908, 6.429], [2.003, 8.381, 7.016], [9.466, 2.639, 2.051], [9.41, 6.008, 5.735], [1.698, 6.466, 9.086], [4.5, 5.347, 8.004], [4.869, 2.491, 5.688], [9.74, 6.348, 9.076], [4.22, 7.695, 9.483], [2.238, 6.963, 3.11]], "Sn": [[3.618, 8.48, 2.841], [6.099, 6.256, 6.941], [2.401, 10.287, 7.361], [7.868, 5.792, 9.693], [1.635, 0.427, 1.801], [0.384, 4.991, 8.706], [8.393, 0.239, 6.39], [5.441, 3.206, 9.763], [8.691, 4.181, 6.216], [3.597, 4.042, 6.614], [0.543, 2.237, 6.719], [6.109, 5.684, 3.803], [3.253, 6.993, 7.851], [6.868, 8.656, 1.751], [1.51, 5.754, 1.737], [3.779, 9.522, 10.268]]}}, "structure_relaxed_by_dft": {"cubic_cell_side_angstrom": 10.766, "positions_angstrom": {"Ga": [[6.533, 2.445, 4.869], [8.254, 8.69, 8.242], [0.346, 10.105, 4.259], [9.904, 2.942, 0.222], [3.718, 3.576, 1.98], [8.93, 7.653, 5.039]], "In": [[10.684, 0.278, 9.38], [8.917, 0.672, 2.691], [5.406, 9.104, 5.387], [1.745, 7.244, 5.097], [5.305, 1.04, 7.308], [5.369, 0.742, 1.892], [0.411, 7.926, 9.822], [4.628, 6.487, 0.349], [7.334, 0.484, 10.134], [0.253, 3.389, 3.429], [7.368, 3.544, 1.873], [9.238, 6.67, 1.964], [3.008, 1.243, 4.589], [2.299, 2.613, 9.715]], "O": [[4.043, 10.556, 8.574], [7.77, 10.418, 1.356], [1.813, 3.79, 8.021], [1.589, 1.203, 8.23], [1.173, 1.532, 3.387], [0.247, 7.094, 0.898], [8.534, 4.27, 0.078], [2.367, 10.022, 3.367], [7.802, 2.204, 6.235], [7.136, 7.272, 8.504], [3.126, 5.21, 0.716], [4.098, 2.729, 8.26], [9.404, 0.15, 4.615], [4.931, 5.297, 5.451], [9.994, 3.653, 7.753], [7.243, 4.19, 4.759], [10.189, 3.1, 5.258], [6.488, 0.059, 5.7], [3.893, 2.836, 0.217], [4.933, 7.886, 7.039], [6.531, 1.914, 8.76], [10.578, 5.291, 2.741], [9.973, 0.837, 7.438], [1.696, 9.591, 9.495], [3.811, 8.012, 4.72], [6.015, 5.059, 10.328], [7.365, 4.836, 7.713], [9.194, 1.424, 10.237], [7.414, 10.343, 8.236], [2.101, 4.047, 2.712], [2.21, 2.879, 5.665], [2.367, 5.773, 6.397], [7.814, 7.326, 0.445], [0.953, 1.454, 0.195], [5.706, 9.767, 0.228], [6.82, 7.163, 5.159], [8.343, 8.164, 3.177], [6.395, 2.131, 0.583], [9.642, 9.205, 9.369], [6.982, 1.759, 3.193], [5.422, 9.656, 3.027], [3.883, 10.696, 6.008], [3.948, 1.881, 2.864], [3.384, 0.182, 0.866], [5.419, 7.157, 2.27], [3.223, 8.189, 0.946], [5.336, 4.294, 2.521], [1.242, 0.262, 5.763], [0.009, 8.299, 4.669], [0.597, 4.021, 10.495], [10.683, 10.241, 2.303], [7.678, 5.456, 2.56], [8.65, 8.906, 6.432], [2.005, 8.377, 7.003], [9.464, 2.637, 2.057], [9.411, 5.998, 5.742], [1.693, 6.467, 9.075], [4.5, 5.338, 8.006], [4.863, 2.482, 5.687], [9.733, 6.344, 9.074], [4.211, 7.698, 9.479], [2.231, 6.944, 3.098]], "Sn": [[3.607, 8.468, 2.843], [6.098, 6.254, 6.94], [2.4, 10.282, 7.353], [7.865, 5.791, 9.691], [1.627, 0.428, 1.796], [0.387, 4.987, 8.706], [8.394, 0.238, 6.384], [5.447, 3.212, 9.752], [8.687, 4.17, 6.222], [3.603, 4.037, 6.607], [0.546, 2.237, 6.723], [6.113, 5.681, 3.802], [3.252, 6.988, 7.848], [6.864, 8.656, 1.755], [1.5, 5.74, 1.716], [3.772, 9.522, 10.264]]}}, "run_times": ["melt and quench on the learned potential PET-MAD-S 1.6, 6 runs (98 to 103 atoms): 2,195 to 6,760 s each on 16 vCPUs (AMD EPYC, Intel Xeon).", "r²SCAN+rVV10 relaxation in VASP, 6 runs (98 to 103 atoms): 743 to 5,333 s each on 16 vCPUs (AMD EPYC, Intel Xeon).", "r²SCAN response to a field in VASP, 4 runs (98 to 103 atoms): 1,195 to 3,296 s each on 16 vCPUs (AMD EPYC, Intel Xeon).", "r²SCAN+rVV10 force constants in VASP, 4 runs (98 to 103 atoms): 1,322 to 1,532 s each on 16 vCPUs (AMD EPYC, Intel Xeon).", "r²SCAN+rVV10 elastic constants in VASP, 6 runs (98 to 103 atoms): 2,263 to 3,334 s each on 16 vCPUs (AMD EPYC, Intel Xeon).", "HSE06 levels in VASP, 4 runs (98 to 103 atoms): 200 to 439 s each on 16 vCPUs (AMD EPYC, Intel Xeon).", "r²SCAN optical spectrum in VASP, 4 runs (98 to 103 atoms): 1,271 to 2,038 s each on 16 vCPUs (AMD EPYC, Intel Xeon)."]}